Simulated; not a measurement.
{"formula": "Ba3Y2WO9", "space_group": "Immm", "property": "elastic stiffness", "method": {"name": "r²SCAN, from the stresses under small strains with the atoms relaxed, at 0 K", "program": "dft", "known_error": "In our tests of r²SCAN on semiconductors and insulators without moments, the bulk modulus was typically 6% from the measured one (167 crystals), and the shear modulus 4%, mostly too high (57)."}, "notes": ["The values leave out spin–orbit coupling.", "The remaining notes are on the crystal's structure and ground state.", "The gap in r²SCAN is typically 20 to 30% too narrow, by our tests."], "caution": "Some of these results are doubtful; see the notes after them.", "structure": {"cell": {"a": 6.032, "b": 8.546, "c": 18.089}, "sites": [["Ba", "4g", 0, 0.2364, 0], ["Ba", "8l", 0, 0.2596, 0.3387], ["Y", "2b", 0, 0.5, 0.5], ["Y", "2c", 0.5, 0.5, 0], ["Y", "4i", 0, 0, 0.172], ["W", "4j", 0.5, 0, 0.3348], ["O", "4h", 0, 0.2464, 0.5], ["O", "8l", 0, 0.2731, 0.1695], ["O", "8m", 0.2497, 0, 0.0897], ["O", "8m", 0.2705, 0, 0.2608], ["O", "8m", 0.2749, 0, 0.4106]], "relaxed_in": "r²SCAN", "starting_structure": "a calculated one from the Materials Project"}, "values": {"bulk_modulus_GPa": null, "shear_modulus_GPa": null, "young_modulus_GPa": null, "poisson_ratio": null, "elastically_stable": null, "elastic_constants_GPa": null, "density_g_per_cm3": 6.54}, "ground_state": {"method": "r²SCAN", "program": "dft", "energy_above_hull_meV_per_atom": 13, "magnetic_order": "none"}, "notes_on_the_results": {"notes": ["A strain of about 1% moves atoms by up to 0.45 Å, and that cell ends about 6 meV per atom below the relaxed crystal. So the crystal is unstable, or only a small barrier keeps it from a lower structure, and there are no reliable elastic constants. Atoms of the site O3, counting that element's sites in the structure's order, move furthest, one of them roughly along [20−1], under the strain ε₂ = +1%, ε₅ = −1.5% (x along a and y in the plane of a and b).", "A linear fit to the stresses all the same gives, in GPa, C₁₁ = 218, C₁₂ = 68.3, C₁₃ = 96.6, C₂₂ = 275, C₂₃ = 68.0, C₃₃ = 219, C₄₄ = 61.3, C₅₅ = 56.9, C₆₆ = 42.0 (atoms relaxed under strains of about 1%, x along a and y in the plane of a and b). Hill's mean of those gives a bulk modulus of 131 GPa and a shear modulus of 61.7 GPa. These numbers may be far off, and don't count as results.", "That fit includes the lower structure's stress, so its numbers aren't this crystal's.", "The remaining notes are on the crystal's structure and ground state.", "The crystal lies 13 meV per atom above another structure of this formula, one built by analogy with a form of Ba₃Lu₂MoO₉, in space group P-3m1."]}, "run_times": {"this_property": ["r²SCAN relaxation in a fixed cell for the elastic constants, 6 runs (30 atoms, 48 k-points): from 53 s (9 steps) to 88 s (8 steps) on 16 vCPUs, summing to 6.7 min."]}}